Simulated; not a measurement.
{"formula": "Ca4Pt7Ge6", "space_group": "Im-3m", "property": "electric field gradients and quadrupole couplings", "method": {"name": "r²SCAN", "program": "dft", "known_error": "These runs use's own PAW data, which differ from the ground state's."}, "notes": ["The gradients are for atoms at rest. Vzz is the tensor's principal value of largest size. A coupling is the size of eQVzz/h, for the isotope's tabulated quadrupole moment Q (Stone, IAEA, INDC(NDS)-0833, 2021). A site's number counts its element's sites in the structure's order.", "Spin–orbit coupling is left out, which can move the gradients at and beside Pt. In our tests it moved some heavy elements' by next to nothing, and Bi's in Bi₂Se₃ by over half."], "caution": "Some of these results are doubtful; see the notes after them.", "values": {"sites": {"Ca": {"Vzz_1e21_V_per_m2": 5.31, "asymmetry": 0.0, "isotope": "43Ca", "quadrupole_coupling_size_MHz": 5.24, "highest_NQR_line_MHz": 1.12}, "Pt1": {"Vzz_1e21_V_per_m2": 0.0}, "Pt2": {"Vzz_1e21_V_per_m2": -2.41, "asymmetry": 0.0, "Vzz_axis": "along ⟨100⟩"}, "Ge": {"Vzz_1e21_V_per_m2": 2.03, "asymmetry": 0.0, "isotope": "73Ge", "quadrupole_coupling_size_MHz": 9.6, "highest_NQR_line_MHz": 1.6}}}, "structure": {"cell": {"a": 8.48}, "sites": [["Ca", "8c", 0.25, 0.25, 0.25], ["Pt", "2a", 0, 0, 0], ["Pt", "12d", 0.25, 0, 0.5], ["Ge", "12e", 0.3232, 0, 0]], "relaxed_in": "r²SCAN", "starting_structure": "a guess, made by putting other elements into another crystal's structure, and relaxing or resizing it with learned potentials"}, "ground_state": {"method": "r²SCAN", "program": "dft", "energy_above_hull_meV_per_atom": 0, "magnetic_order": "none"}, "notes_on_the_results": {"notes": ["By Löwdin's projections in the DFT code, Pt2's d orbitals hold 8.97 electrons, and dxy + dx²−y² − (dxz + dyz)/2 − dz² is +0.14, with z along the axis of Vzz. These counts move charge from anions to cations, so they compare only between sites with like neighbours, and to about 0.03 electron. A positive imbalance makes Vzz more positive, but uneven p orbitals, which aren't counted, often outweigh it.", "The gradient at Pt2 is what is left of large parts that cancel.", "At Ca and Ge, a coarser mesh of k-points may change the gradient by up to a quarter, or by 0.04 × 10²¹ V/m² where it is small.", "We haven't compared a gradient at Pt2 with measurement, so the known error doesn't cover it."]}, "run_times": {"this_property": ["r²SCAN single point with electric field gradients (17 atoms, 9×9×9 k-mesh): 54 s on 4 vCPUs (Intel Xeon).", "r²SCAN single point with electric field gradients on a coarser k-mesh as a check (17 atoms, 7×7×7 k-mesh): 40 s on 4 vCPUs (Intel Xeon).", "r²SCAN single point (17 atoms, 7×7×7 k-mesh): 34 s on 4 vCPUs (Intel Xeon).", "Together these used 8.5 vCPU-minutes."]}}